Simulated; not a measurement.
{"formula": "Ac(CN2)Cl", "space_group": "P2_1/m", "property": "electric field gradients and quadrupole couplings", "method": {"name": "r²SCAN", "program": "dft", "known_error": "In our tests on 74 crystals, 83 quadrupole couplings of various elements lay typically 10% from the measured ones, and within 25% four times in five, though small ones can be far off."}, "notes": ["The gradients are for atoms at rest. Vzz is the tensor's principal value of largest size. A coupling is the size of eQVzz/h, for the isotope's tabulated quadrupole moment Q (Stone, IAEA, INDC(NDS)-0833, 2021). A site's number counts its element's sites in the structure's order.", "We haven't compared a gradient at Ac with measurement, so the known error doesn't cover it.", "The values leave out spin–orbit coupling.", "The remaining notes are on the crystal's structure and ground state.", "The gap in r²SCAN is typically 20 to 30% too narrow, by our tests."], "caution": "Some of these results are doubtful; see the notes after them.", "values": {"sites": {"Ac": {"Vzz_1e21_V_per_m2": -26.7, "asymmetry": 0.13}, "C": {"Vzz_1e21_V_per_m2": -4.1, "asymmetry": 0.15}, "N1": {"Vzz_1e21_V_per_m2": 1.86, "asymmetry": 0.26, "isotope": "14N", "quadrupole_coupling_size_MHz": 0.917, "highest_NQR_line_MHz": 0.747}, "N2": {"Vzz_1e21_V_per_m2": 0.65, "asymmetry": 0.33, "isotope": "14N", "quadrupole_coupling_size_MHz": 0.319, "highest_NQR_line_MHz": 0.266}, "Cl": {"Vzz_1e21_V_per_m2": -2.0, "asymmetry": 0.84, "Vzz_axis": "along b", "isotope": "35Cl", "quadrupole_coupling_size_MHz": 3.96, "highest_NQR_line_MHz": 2.2}}}, "structure": {"cell": {"a": 5.413, "b": 4.207, "c": 7.769, "beta": 100.56}, "sites": [["Ac", "2e", 0.1812, 0.25, 0.2361], ["C", "2e", 0.3449, 0.25, 0.8591], ["N", "2e", 0.1234, 0.25, 0.8802], ["N", "2e", 0.5633, 0.25, 0.8423], ["Cl", "2e", 0.7434, 0.25, 0.4548]], "relaxed_in": "r²SCAN", "starting_structure": "a calculated one, made by putting other elements into a structure from the Materials Project or the Crystallography Open Database and relaxing it with the learned potential PET-OMat"}, "ground_state": {"method": "r²SCAN", "program": "dft", "energy_above_hull_meV_per_atom": 0, "magnetic_order": "none"}, "notes_on_the_results": {"notes": ["By Löwdin's projections, Cl's p orbital along the axis of Vzz holds 1.82 electrons, and the two across it 1.78 each on average. These counts move charge from anions to cations, so they compare only between sites with like neighbours, and to about 0.03 electron. In our tests an imbalance of under 0.2 electron followed the gradient poorly.", "Where the asymmetry is near 1, Vzz's sign and axis say little."]}, "run_times": {"this_property": ["r²SCAN single point with electric field gradients (10 atoms, 240 k-points): 38 s on 4 vCPUs (Intel Xeon).", "r²SCAN single point (10 atoms, 240 k-points): 38 s on 4 vCPUs (Intel Xeon).", "Together these used 5.1 vCPU-minutes."]}}